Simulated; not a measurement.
{"formula": "BaAu2O2", "space_group": "I4_1/amd", "property": "electric field gradients and quadrupole couplings", "method": {"name": "r²SCAN", "program": "our DFT code", "known_error": "These runs use's own PAW data, which differ from the ground state's."}, "notes": ["The gradients are for atoms at rest. Vzz is the tensor's principal value of largest size. A coupling is the size of eQVzz/h, for the isotope's tabulated quadrupole moment Q (Stone, IAEA, INDC(NDS)-0833, 2021).", "Spin–orbit coupling is left out, which can move the gradients at and beside Au. In our tests it moved some heavy elements' by next to nothing, and Bi's in Bi₂Se₃ by over half.", "The remaining notes are on the crystal's structure and ground state.", "In our tests on compounds of Rh, Ir, Pd, Pt or Au with oxygen or a halogen, the gap in r²SCAN was typically 30 to 50% narrower than HSE06's, which may itself be too wide.", "With spin–orbit coupling a gap in r²SCAN is usually too narrow, so it needn't be nearer the real one than the gap without."], "caution": "Some of these results are doubtful; see the notes after them.", "values": {"sites": {"Ba": {"Vzz_1e21_V_per_m2": -13.1, "asymmetry": 0.0, "isotope": "137Ba", "quadrupole_coupling_size_MHz": 74.9, "highest_NQR_line_MHz": 37.4}, "Au": {"Vzz_1e21_V_per_m2": -39.1, "asymmetry": 0.84, "Vzz_axis": "towards a neighbouring O", "isotope": "197Au", "quadrupole_coupling_size_MHz": 517, "highest_NQR_line_MHz": 287}, "O": {"Vzz_1e21_V_per_m2": -8.48, "asymmetry": 0.25, "isotope": "17O", "quadrupole_coupling_size_MHz": 5.25, "highest_NQR_line_MHz": 1.56}}}, "structure": {"origin_choice": 2, "cell": {"a": 6.006, "c": 10.615}, "sites": [["Ba", "4a", 0, 0.75, 0.125], ["Au", "8d", 0, 0, 0.5], ["O", "8e", 0, 0.25, 0.121]], "relaxed_in": "r²SCAN", "starting_structure": "a calculated one from the Open Quantum Materials Database"}, "ground_state": {"method": "r²SCAN", "program": "our DFT code", "energy_above_hull_meV_per_atom": 77, "magnetic_order": "none"}, "repeats": [{"of": "a calculation of field gradients", "report": ["Electric field gradients at Au, by VASP in r²SCAN, for the crystal at rest. Vzz is the tensor's principal value of largest size, in 10²¹ V/m², and η its asymmetry. C_Q is the size of eQVzz/h, for ¹⁹⁷Au, which has spin 3/2 and Q = +547 mb. Every atom is held where it was in our DFT code's calculation of the field gradients.", "Au: Vzz = −53.5 towards a neighbouring O and η = 0.54, so ¹⁹⁷Au has C_Q = 708 MHz and its NQR line at 371 MHz.", "Vzz at other sites: Ba −12.9, O −8.74.", "Spin–orbit coupling is left out, which can move the gradients at and beside Au.", "The number of sites follows from the structure, which the repeat holds, so it isn't checked.", "In our repeats of about 150 crystals, VASP's gradients of over 10²¹ V/m² at Os to Hg differed in size from those of our DFT code by a median 19%, and were the larger four times in five."]}], "notes_on_the_results": {"notes": ["By Löwdin's projections in our DFT code, Au's d orbitals hold 9.52 electrons, and dxy + dx²−y² − (dxz + dyz)/2 − dz² is +0.38, with z along the axis of Vzz. These counts move charge from anions to cations, so they compare only between sites with like neighbours, and to about 0.03 electron. A positive imbalance makes Vzz more positive, but uneven p orbitals, which aren't counted, often outweigh it.", "The gradient at Au is less sure than the known error says. Those of linear gold(I) were 11 to 38% too small, and those of square-planar gold(III) up to 1.9 mm/s off, most of all where the measured one is near zero.", "Where the asymmetry is near 1, Vzz's sign and axis say little.", "The remaining notes are on the crystal's structure and ground state.", "The crystal's relaxation began in space group C2/c with 10 atoms in the primitive cell, and ended within 0.03 Å of the higher symmetry of space group I4_1/amd."]}, "run_times": {"this_property": ["Our DFT code, r²SCAN single point with electric field gradients (10 atoms, 200 k-points): 30 s on 4 vCPUs (Intel Xeon).", "Our DFT code, r²SCAN single point (10 atoms, 200 k-points): 20 s on 4 vCPUs (AMD EPYC).", "Together these used 3.3 vCPU-minutes."]}}